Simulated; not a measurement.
{"formula": "La2Ag4GaAl3", "space_group": "P-4m2", "property": "orbital make-up of the electronic states", "method": {"name": "r²SCAN, with Löwdin's projections of the states", "program": "our DFT code", "known_error": "In our tests on 61 crystals, our DFT code and VASP agreed within 0.05 eV on a centre and 1 point on a share nine times in ten, but another choice of orbitals often changes a share by 10 to 60% of itself, and typically moves a centre by 0.1 eV, or by 0.3 for an early metal's d and 0.7 for a metal's p."}, "notes": ["Our DFT code projects the states on free atoms' orbitals, made orthogonal by Löwdin's method, and our own script averages over energy, so counts and shares are approximate.", "A shell's centre is the mean energy of the middle 80% of its filled states, over all its element's atoms, and its marks are the means around their 10% and 90% points. Its count includes its share of the bonds, so a formally empty shell has one too.", "Energies are from the Fermi level, and states are counted down to −12 eV, or −17 for La 5d, Ga 4s, Ga 4p and Al 3p. A shell may have gaps between its marks, so its centre is a mean and needn't be a level. Weight in a distant band can pull a mark far out, and the centre too.", "Densities of states are of both spins, and are converged to about 5%, except beside narrow peaks and in dips. Those at the Fermi level are averaged over about 0.1 eV, so beside a steep edge they take in its tail.", "The rest of the states lies in shells that aren't named, such as most elements' outer s, or in no orbital, as between the atoms. Most metals' empty p shells aren't projected on, so their neighbours' counts and shares take in part of that weight.", "The d shell of La is wide enough to take in part of the neighbours' states, so its weight in the filled states and at the Fermi level can be too high.", "The f shell of La is empty in the free atom, so its count is mixed in from other states, and its weight in the filled states and at the Fermi level depends much on the projection."], "structure": {"cell": {"a": 4.453, "c": 10.748}, "sites": [["La", "2g", 0, 0.5, 0.2534], ["Ag", "1a", 0, 0, 0], ["Ag", "1b", 0.5, 0.5, 0], ["Ag", "2g", 0, 0.5, 0.6305], ["Ga", "1c", 0.5, 0.5, 0.5], ["Al", "1d", 0, 0, 0.5], ["Al", "2g", 0, 0.5, 0.8697]], "relaxed_in": "r²SCAN", "starting_structure": "a calculated one from the Alexandria database"}, "values": {"filled_shells": {"La 5d": {"electrons_per_atom": 2.2, "centre_eV": -1.94, "lower_mark_eV": -6.0, "upper_mark_eV": -0.2}, "La 4f": {"electrons_per_atom": 0.1, "centre_eV": -1.57, "lower_mark_eV": -5.5, "upper_mark_eV": -0.2}, "Ag 4d": {"electrons_per_atom": 9.7, "centre_eV": -5.41, "lower_mark_eV": -6.2, "upper_mark_eV": -4.5}, "Ga 4s": {"electrons_per_atom": 1.2, "centre_eV": -6.35, "lower_mark_eV": -8.4, "upper_mark_eV": -2.1}, "Ga 4p": {"electrons_per_atom": 2.4, "centre_eV": -2.6, "lower_mark_eV": -6.3, "upper_mark_eV": -0.4}, "Al 3p": {"electrons_per_atom": 2.4, "centre_eV": -2.28, "lower_mark_eV": -6.0, "upper_mark_eV": -0.3}}, "states_at_the_fermi_level_per_eV_per_atom": 0.62, "mean_states_per_eV_per_atom_in_ranges_from_the_fermi_level": {"−1.5 to 0 eV": 0.57, "−0.3 to 0 eV": 0.61, "0 to 0.3 eV": 0.5, "0 to 1.5 eV": 0.39}, "shares_at_the_fermi_level_percent": {"La 5d": 40, "Al 3p": 33, "Ga 4p": 7, "Ag 4d": 6, "La 4f": 3, "Ga 4s": 1, "the rest": 10}, "states_at_the_fermi_level_per_eV_per_atom_of_its_element": {"La 5d": 1.25, "La 4f": 0.092, "Ag 4d": 0.093, "Ga 4s": 0.042, "Ga 4p": 0.43, "Al 3p": 0.69}}, "ground_state": {"method": "r²SCAN", "program": "our DFT code", "energy_above_hull_meV_per_atom": 62, "magnetic_order": "none"}, "notes_on_the_results": {"notes": ["Within 1.5 eV of the Fermi level the density of states, per eV and atom and averaged over about 0.1 eV, is highest (0.71) at −0.45 eV. It stays above half of that from −1.43 to +1.18 eV. Within 1.5 eV of the Fermi level it is lowest (0.25) at the upper end of that range."]}, "run_times": {"this_property": ["Our DFT code, r²SCAN single point with density of states (10 atoms, 256 k-points, 1,350-point k-mesh for the density of states): 28 s on 16 vCPUs (AMD EPYC)."]}}